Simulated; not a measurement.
{"formula": "ScInO2Cl2", "space_group": "Pmm2", "property": "effective masses", "method": {"name": "r²SCAN+rVV10 without spin–orbit coupling or phonons, as the bare bands' conductivity masses, averaged over each edge's carriers at 300 K", "program": "The DFT code and BoltzTraP2 26.3.1", "known_error": "In our tests against HSE06 with spin–orbit coupling, r²SCAN's mean masses were 8% off for the electrons of 12 semiconductors and 13% off for the holes of nine, which were mostly too light."}, "notes": ["The layers lie in the ab plane.", "A carrier's mass is the harmonic mean over directions.", "The distance to the next band is the least at one k-point, among the states within 0.1 eV of the edge.", "Coordinates of k are in the reciprocal axes of the conventional cell.", "The remaining notes are on the crystal's structure and ground state.", "The gap in r²SCAN+rVV10 is typically 20 to 30% too narrow, by our tests."], "values": {"electron_mass_mₑ": 0.55, "electron_masses_by_direction_mₑ": {"along a": 0.45, "along b": 0.52, "along c": 0.78}, "electron_mass_within_layers_mₑ": 0.48, "electron_density_of_states_mass_mₑ": 0.55, "effective_density_of_conduction_states_at_300_K_per_cm3": 1e+19, "conduction_bottom_at": "Γ", "distance_to_the_next_conduction_band_eV": 1.01, "hole_mass_mₑ": 1.7, "hole_masses_by_direction_mₑ": {"along b": 0.84, "along a": 2.6, "along c": 6.3}, "hole_mass_within_layers_mₑ": 1.3, "hole_density_of_states_mass_mₑ": 2.0, "effective_density_of_valence_states_at_300_K_per_cm3": 7.2e+19, "valence_top_at": "zone-boundary point k = (0.5, 0.5, 0)", "distance_to_the_next_valence_band_eV": 0.57}, "structure": {"cell": {"a": 3.508, "b": 3.999, "c": 8.078}, "sites": [["Sc", "1a", 0, 0, 0], ["In", "1d", 0.5, 0.5, 0.2425], ["O", "1b", 0, 0.5, 0.0706], ["O", "1c", 0.5, 0, 0.1567], ["Cl", "1b", 0, 0.5, 0.4644], ["Cl", "1c", 0.5, 0, 0.777]], "relaxed_in": "r²SCAN+rVV10", "starting_structure": "a calculated one from the Open Quantum Materials Database"}, "ground_state": {"method": "r²SCAN+rVV10", "program": "dft", "energy_above_hull_meV_per_atom": 52, "magnetic_order": "none"}, "run_times": {"this_property": ["r²SCAN+rVV10 single point with band energies, 2 runs (6 atoms, 80 k-points): 6 s (bands at 31 k-points) and 13 s (bands at 92 k-points) on 4 vCPUs (Intel Xeon).", "r²SCAN+rVV10 single point with band energies, 4 runs (6 atoms, 80 k-points): from 8 s to 12 s (both of those: bands at 320 k-points) on 16 vCPUs (Intel Xeon), summing to 43 s.", "BoltzTraP2, band interpolation and Boltzmann transport (6 atoms, 3 bands, 577 irreducible k-points): 27 s on 4 vCPUs (AMD EPYC).", "Together these used 15 vCPU-minutes."]}}